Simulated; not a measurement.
{"formula": "HfNiAl", "space_group": "P-62m", "property": "surface energy and work function", "of": {"face": "(0 0 0 1)", "terminations": ["Ni2Al3, with Hf3Ni at 1.71 Å beneath it as cut", "Hf3Ni, with Ni2Al3 at 1.71 Å beneath it as cut"]}, "method": {"name": "r²SCAN on a slab", "program": "dft", "known_error": "In our r²SCAN tests, work functions were 0.2 eV too low on average and up to 0.7 (37 faces of 16 crystals), and five elements' mean surface energies within 21% of measurement; compounds' are untested."}, "notes": ["The slab has no spin, so any moment that Ni would take up at the face is left out.", "The surface stress is rough: in our test on one face of a metal, it went from 0.8 to 1.9 N/m with the mesh and the thickness.", "The cut breaks 22.2 Hf–Al (2.90 to 2.98 Å), 14.8 Hf–Ni (2.69 Å), 7.4 Hf–Hf (3.43 Å) and 7.4 Ni–Al (2.42 Å) bonds per nm², for the two new faces together.", "The slab's two sides differ, so its energy and stress are their means, and any pair of numbers is in the order of the terminations.", "The slab is bare and stoichiometric. A learned potential (PET-OMat) chose its cut and starting positions, from which r²SCAN relaxed it, with its middle held. A reconstruction may have been missed, and no other thickness was tried.", "The values leave out spin–orbit coupling."], "values": {"mean_surface_energy_J_per_m2": 2.29, "work_function_eV": [4.4, 3.75], "mean_tensile_surface_stress_averaged_over_directions_N_per_m": 2.9, "outer_atoms_move_out_from_slab_middle_A": [{"Ni": -0.12, "Al": 0.0}, {"Hf": -0.09, "Ni": 0.04}]}, "structure": {"cell": {"a": 6.837, "c": 3.43}, "sites": [["Hf", "3f", 0.4084, 0, 0], ["Ni", "1a", 0, 0, 0], ["Ni", "2d", "1/3", "2/3", 0.5], ["Al", "3g", 0.7504, 0, 0.5]], "relaxed_in": "r²SCAN", "starting_structure": "a calculated one from the Materials Project", "slab": {"atoms": 27, "thickness_A": 10.3, "surface_cell": {"a": 6.84, "b": 6.84, "gamma": 120.0}}}, "ground_state": {"method": "r²SCAN", "program": "dft", "energy_above_hull_meV_per_atom": 0, "magnetic_order": "none"}, "run_times": {"this_property": ["The learned potential PET-OMat, first guess at the structure, which DFT may not use (9 atoms): 13 s on 4 vCPUs (AMD EPYC).", "The learned potential PET-OMat, screening and relaxations of candidate slabs, 3 runs (at most 112 atoms): from 23 s (1 face) to 4.8 min (10 faces) on 16 vCPUs (AMD EPYC), summing to 7.1 min.", "r²SCAN relaxation in a fixed cell, 3 runs (cell with vacuum): from 27 s (27 atoms, 36 k-points, 5 steps) to 1.8 min (45 atoms, 25 k-points, 7 steps) on 16 vCPUs (AMD EPYC), summing to 3.0 min.", "r²SCAN single point, 3 runs (cell with vacuum): from 22 s (27 atoms, 64 k-points) to 90 s (45 atoms, 64 k-points) on 16 vCPUs (AMD EPYC), summing to 2.9 min.", "r²SCAN single point, 3 runs (9 atoms): from 26 s (1,216 k-points) to 2.2 min (1,728 k-points) on 4 vCPUs (AMD EPYC), summing to 4.3 min.", "Together these used 3.8 vCPU-hours.", "These runs were for 3 cuts of its faces together."]}}